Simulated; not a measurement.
{"material": "TiPt₃ on 4H-SiC(0001)", "family": "contacts to silicon carbide", "design": {"semiconductor": "4H-SiC", "face": "(0001)", "contact": "TiPt3"}, "name": "TiPt₃ on 4H-SiC(0001)", "semiconductor": "4H-SiC", "semiconductor_face": "(0001)", "contact": "TiPt3", "contact_structure": "relaxed from COD 1539263", "contact_space_group": "Pm-3m", "spin": "none, so any magnetic order is left out", "terminating_element": null, "segregated_element": null, "method": "Periodic cells of alternating semiconductor and contact, each with two interfaces and its own orientation of the contact, which takes the strain. The learned potential PET-MAD chose each cell's endings and arrangement. Our DFT code then relaxed all but the semiconductor's middle in r²SCAN (PAW, 480 eV). A barrier joins r²SCAN's Fermi level to the bulk's HSE06 band edges through the electrostatic potential in that middle, with spin–orbit coupling in the valence edge. It is the named face's, and the interface energy is the mean of that face's and the opposite one's. The interface energy is against the bulk semiconductor and the strained contact, whose strain energy is the learned potential's, at the chemical potentials given, which are in the middle of any range that is left free, and against the pure element for any added atoms. That with no reservoir has each cell at the potentials that favour it least, of those that the two crystals allow. A relaxation has settled once its forces are under 0.12 eV/Å and the next step promises under 0.03 eV, or once they are under 0.35 eV/Å and two steps have gained under 0.03 eV.", "check_against_measurements": {"summary": "This method failed its comparison with measurements on such contacts. Against 8 published barriers of cleanly laid or reacted contacts on bare 6H-SiC, it was 0.39 eV off (root mean square), and 0.18 eV too high on average. Seven more, on oxygen-covered 3C-SiC, were 0.71 eV too low. Over all 15, the difference between two contacts was 0.51 eV off, which is worse than the 0.41 eV of predicting none, and had the right sign in only 12 of 23 pairs that differ by 0.2 eV or more. Most compounds, and interface energies, are unchecked. The calculated gaps are 0.11 to 0.14 eV under the measured ones in Hara's thesis (Kyoto University). So these values are this method's, and aren't known to be a real contact's.", "properties": {}}, "notes": ["on this polar face the barrier is rough, as the potential's slope in the semiconductor's middle is followed in a straight line to the face", "every interface is clean and at 0 K; the search lets the outer 3 to 4 Å of each crystal mix, which for a reactive metal can take up most or all of the contact, as that may be only 11 Å thick", "the search is short and can miss the lowest arrangement, and the barriers have no image lowering or band bending", "the k-mesh is shifted to leave out the zone's centre, so states at a band's very edge aren't sampled; a negative barrier means that the Fermi level lies in the band, and its size is rough", "VASP supplied the band edges' small steps from the k-mesh to the true extrema, and the spin–orbit shift", "the search could add or remove outer atoms, so the element that meets the contact needn't be the one that usually ends this face"], "electron_barrier_eV": 2.04, "hole_barrier_eV": 1.1, "hse06_band_gap_eV": 3.14, "interface_energy_J_per_m2": 1.01, "interface_energy_with_no_reservoir_J_per_m2": 2.15, "values_are": "means over the cells", "cells_without_a_result": 0, "barrier_standard_error_eV": 0.16, "barrier_standard_error_is": "from the 0.27 eV by which such a contact's cells usually scatter", "chemical_potentials_against_the_elements_eV": {"Si": -0.36, "C": -0.36, "Ti": -1.84, "Pt": -0.61}, "cells": [{"contact_face": "(100)", "contact_strains_percent": [-0.2, -3.9], "area_angstrom2": 73.7, "formula": "C81Pt54Si90Ti15", "electron_barrier_eV": 2.11, "hole_barrier_eV": 1.02, "interface_energy_J_per_m2": 1.08, "rough_electron_barrier_at_the_opposite_face_eV": 1.16, "k_mesh": [6, 2, 1], "largest_force_eV_per_angstrom": 0.043, "relaxation_settled": true, "thickest_mixed_layer_angstrom": 0.0, "contact_atoms": 69, "contact_atoms_over_3.6_angstrom_from_the_semiconductors": 50, "structure_from_the_learned_potential": {"lattice_angstrom": [[0.0, 5.327, 0.0], [-13.841, -2.664, 0.0], [2.668, 0.803, 38.685]], "species": ["Ti", "Ti", "Pt", "Pt", "Ti", "Ti", "Pt", "Pt", "Pt", "Ti", "Pt", "Pt", "Pt", "Pt", "Pt", "Pt", "Pt", "Pt", "Pt", "Si", "Si", "Si", "Si", "Si", "Si", "Si", "Si", "Si", "C", "C", "C", "C", "C", "C", "C", "C", "C", "Si", "Si", "Si", "Si", "Si", "Si", "Si", "Si", "Si", "C", "C", "C", "C", "C", "C", "C", "C", "C", "Si", "Si", "Si", "Si", "Si", "Si", "Si", "Si", "Si", "C", "C", "C", "C", "C", "C", "C", "C", "C", "Si", "Si", "Si", "Si", "Si", "Si", "Si", "Si", "Si", "C", "C", "C", "C", "C", "C", "C", "C", "C", "Si", "Si", "Si", "Si", "Si", "Si", "Si", "Si", "Si", "C", "C", "C", "C", "C", "C", "C", "C", "C", "Si", "Si", "Si", "Si", "Si", "Si", "Si", "Si", "Si", "C", "C", "C", "C", "C", "C", "C", "C", "C", "Si", "Si", "Si", "Si", "Si", "Si", "Si", "Si", "Si", "C", "C", "C", "C", "C", "C", "C", "C", "C", "Si", "Si", "Si", "Si", "Si", "Si", "Si", "Si", "Si", "C", "C", "C", "C", "C", "C", "C", "C", "C", "Si", "Si", "Si", "Si", "Si", "Si", "Si", "Si", "Si", "C", "C", "C", "C", "C", "C", "C", "C", "C", "Si", "Si", "Si", "Si", "Si", "Si", "Si", "Si", "Si", "Pt", "Pt", "Pt", "Pt", "Pt", "Pt", "Pt", "Pt", "Pt", "Pt", "Ti", "Ti", "Ti", "Ti", "Ti", "Pt", "Pt", "Pt", "Pt", "Pt", "Pt", "Pt", "Pt", "Pt", "Pt", "Pt", "Pt", "Pt", "Pt", "Pt", "Ti", "Ti", "Ti", "Ti", "Ti", "Pt", "Pt", "Pt", "Pt", "Pt", "Pt", "Pt", "Pt", "Pt", "Pt", "Pt", "Pt", "Pt", "Pt", "Pt"], "cartesian_positions_angstrom": [[-0.935, 4.93, -16.082], [-3.699, 2.266, -16.085], [-6.453, 2.152, -16.023], [-12.025, 2.151, -16.022], [-12.072, -0.489, -15.999], [-6.408, -0.489, -16.001], [-9.239, -0.235, -15.971], [-3.696, -0.395, -15.945], [-0.939, 2.272, -15.946], [-9.234, 2.331, -15.877], [-7.489, 0.698, -13.814], [-13.778, 1.234, -13.832], [-4.687, 1.233, -13.832], [-10.977, 0.696, -13.816], [-1.907, 0.725, -13.818], [-2.718, 3.387, -13.819], [-6.464, 3.353, -13.634], [-11.994, -1.979, -13.632], [-9.23, -1.49, -13.616], [-1.189, 2.5, -12.295], [-3.429, -0.165, -12.293], [-0.059, 0.326, -12.291], [-4.56, 2.988, -12.29], [-5.909, -0.161, -12.271], [-12.549, -0.162, -12.271], [-9.231, 0.376, -12.181], [-7.993, 2.455, -12.17], [-10.464, 2.454, -12.169], [-1.524, 2.661, -10.427], [-3.094, -0.003, -10.426], [-0.012, 0.009, -10.422], [-4.605, 2.672, -10.421], [-6.152, -0.009, -10.404], [-12.306, -0.008, -10.404], [-9.229, 0.007, -10.339], [-10.756, 2.653, -10.335], [-7.7, 2.654, -10.335], [-1.548, 4.439, -9.812], [-3.069, 1.775, -9.812], [-6.141, 1.772, -9.785], [-12.316, 1.772, -9.786], [-7.689, -0.888, -9.761], [-10.768, -0.889, -9.761], [-13.844, -0.889, -9.743], [-4.613, 4.438, -9.742], [-9.228, 1.771, -9.67], [-3.073, 1.772, -7.911], [-1.543, 4.436, -7.911], [-12.315, 1.773, -7.892], [-6.142, 1.773, -7.891], [-7.686, -0.886, -7.873], [-10.77, -0.886, -7.873], [-13.844, -0.892, -7.87], [-4.613, 4.434, -7.869], [-9.228, 1.776, -7.817], [-3.071, 3.545, -7.252], [-1.543, 0.881, -7.252], [-0.008, 3.551, -7.247], [-4.606, 0.887, -7.247], [-6.15, 3.547, -7.238], [-12.306, -1.78, -7.238], [-7.679, 0.887, -7.226], [-10.777, 0.887, -7.227], [-9.228, -1.768, -7.223], [-1.541, 0.885, -5.36], [-12.304, -1.778, -5.351], [-13.845, 0.888, -5.357], [-9.227, -1.769, -5.34], [-10.771, 0.888, -5.343], [-6.15, 3.549, -5.35], [-7.683, 0.888, -5.343], [-3.073, 3.548, -5.36], [-4.609, 0.888, -5.357], [-13.844, -0.889, -4.726], [-10.769, -0.887, -4.718], [-12.308, 1.775, -4.72], [-7.685, -0.888, -4.718], [-9.227, 1.777, -4.722], [-4.61, 4.438, -4.726], [-6.146, 1.774, -4.72], [-1.539, 4.438, -4.724], [-3.074, 1.775, -4.724], [-13.841, -0.888, -2.836], [-10.765, -0.888, -2.836], [-12.303, 1.776, -2.836], [-7.69, -0.888, -2.836], [-9.227, 1.776, -2.836], [-4.614, 4.44, -2.836], [-6.152, 1.776, -2.836], [-1.538, 4.44, -2.836], [-3.076, 1.776, -2.836], [-12.303, 0.0, -2.205], [-9.227, 0.0, -2.205], [-10.765, 2.664, -2.205], [-6.152, 0.0, -2.205], [-7.69, 2.664, -2.205], [-3.076, 0.0, -2.205], [-4.614, 2.664, -2.205], [0.0, 0.0, -2.205], [-1.538, 2.664, -2.205], [-12.303, 0.0, -0.312], [-9.227, 0.0, -0.312], [-10.765, 2.664, -0.312], [-6.152, 0.0, -0.312], [-7.69, 2.664, -0.312], [-3.076, 0.0, -0.312], [-4.614, 2.664, -0.312], [0.0, 0.0, -0.312], [-1.538, 2.664, -0.312], [-13.841, -0.888, 0.312], [-10.765, -0.888, 0.312], [-12.303, 1.776, 0.312], [-7.69, -0.888, 0.312], [-9.227, 1.776, 0.312], [-4.614, 4.44, 0.312], [-6.152, 1.776, 0.312], [-1.538, 4.44, 0.312], [-3.076, 1.776, 0.312], [-13.841, -0.888, 2.199], [-10.765, -0.888, 2.199], [-12.303, 1.776, 2.199], [-7.69, -0.888, 2.199], [-9.227, 1.776, 2.199], [-4.614, 4.44, 2.199], [-6.152, 1.776, 2.199], [-1.538, 4.44, 2.199], [-3.076, 1.776, 2.199], [-1.538, 0.888, 2.83], [-12.303, -1.776, 2.83], [-13.841, 0.888, 2.83], [-9.227, -1.776, 2.83], [-10.765, 0.888, 2.83], [-6.152, 3.552, 2.83], [-7.69, 0.888, 2.83], [-3.076, 3.552, 2.83], [-4.614, 0.888, 2.83], [-1.536, 0.888, 4.723], [-12.302, -1.775, 4.724], [-13.84, 0.889, 4.725], [-9.227, -1.776, 4.725], [-10.764, 0.887, 4.726], [-6.152, 3.554, 4.724], [-7.689, 0.889, 4.726], [-3.075, 3.552, 4.723], [-4.613, 0.889, 4.724], [-13.84, -0.888, 5.35], [-10.764, -0.889, 5.354], [-12.302, 1.778, 5.351], [-7.691, -0.888, 5.352], [-9.227, 1.777, 5.354], [-4.614, 4.44, 5.349], [-6.152, 1.778, 5.35], [-1.538, 4.44, 5.349], [-3.074, 1.776, 5.349], [-4.616, 4.441, 7.234], [-3.072, 1.776, 7.236], [-6.15, 1.779, 7.237], [-13.838, -0.888, 7.236], [-1.539, 4.441, 7.236], [-12.303, 1.779, 7.239], [-7.692, -0.888, 7.24], [-10.764, -0.89, 7.242], [-9.226, 1.779, 7.244], [-1.533, 2.665, 7.867], [-6.155, 0.004, 7.866], [-12.301, 0.004, 7.867], [-4.61, 2.665, 7.868], [-3.079, 0.0, 7.868], [-13.843, 2.663, 7.874], [-9.229, 0.004, 7.875], [-7.687, 2.663, 7.879], [-10.766, 2.661, 7.882], [-12.298, 0.0, 9.754], [-6.165, 0.001, 9.755], [-1.521, 2.662, 9.761], [-4.595, 2.66, 9.762], [-3.096, -0.002, 9.765], [-9.233, 0.003, 9.769], [-0.016, 5.318, 9.775], [-7.677, 2.658, 9.785], [-10.77, 2.656, 9.79], [-13.824, -0.894, 10.403], [-7.694, -0.883, 10.407], [-10.77, -0.885, 10.406], [-4.636, 4.43, 10.41], [-3.056, 1.774, 10.412], [-1.56, 4.432, 10.429], [-6.126, 1.756, 10.44], [-12.317, 1.744, 10.464], [-9.221, 1.763, 10.469], [-10.709, 1.705, 12.664], [-8.01, 1.674, 12.676], [-13.432, 1.777, 12.692], [-2.341, 4.317, 12.7], [-5.269, 1.799, 12.708], [-2.488, 1.658, 12.718], [-5.126, -0.868, 12.732], [-13.529, -0.893, 12.745], [-7.927, -0.981, 12.75], [-10.725, -0.954, 12.758], [-9.337, 0.43, 14.576], [-12.106, -2.313, 14.608], [-1.039, 3.075, 14.607], [-6.569, 3.034, 14.622], [-3.804, 0.392, 14.621], [-3.804, 3.051, 14.742], [-1.04, 0.405, 14.738], [-6.569, 0.368, 14.749], [-12.105, 0.353, 14.745], [-9.335, 3.08, 14.75], [-13.49, 1.713, 16.705], [-10.725, -0.945, 16.728], [-5.188, -0.952, 16.723], [-2.422, 1.726, 16.724], [-7.951, 1.72, 16.726], [-2.417, 4.39, 16.713], [-13.493, -0.95, 16.719], [-7.954, -0.942, 16.73], [-5.186, 1.712, 16.728], [-10.717, 1.719, 16.715], [-1.036, 3.043, 18.647], [-12.103, -2.281, 18.641], [-6.576, 3.028, 18.672], [-3.814, 0.404, 18.671], [-9.325, 0.401, 18.673], [-1.027, 0.38, 18.703], [-12.112, 0.384, 18.705], [-6.568, 0.348, 18.726], [-3.8, 3.078, 18.715], [-9.339, 3.075, 18.716], [-13.487, 1.743, 20.706], [-10.731, -0.954, 20.725], [-5.196, -0.944, 20.799], [-2.407, 1.703, 20.673], [-7.958, 1.717, 20.654], [-2.408, 4.375, 20.724], [-13.493, -0.921, 20.707], [-7.942, -0.944, 20.8], [-5.181, 1.719, 20.654], [-10.731, 1.703, 20.673]]}, "structure_relaxed_in_r2scan": {"lattice_angstrom": [[0.0, 5.327, 0.0], [-13.841, -2.664, 0.0], [2.665, 0.784, 38.707]], "species": ["Ti", "Ti", "Pt", "Pt", "Ti", "Ti", "Pt", "Pt", "Pt", "Ti", "Pt", "Pt", "Pt", "Pt", "Pt", "Pt", "Pt", "Pt", "Pt", "Si", "Si", "Si", "Si", "Si", "Si", "Si", "Si", "Si", "C", "C", "C", "C", "C", "C", "C", "C", "C", "Si", "Si", "Si", "Si", "Si", "Si", "Si", "Si", "Si", "C", "C", "C", "C", "C", "C", "C", "C", "C", "Si", "Si", "Si", "Si", "Si", "Si", "Si", "Si", "Si", "C", "C", "C", "C", "C", "C", "C", "C", "C", "Si", "Si", "Si", "Si", "Si", "Si", "Si", "Si", "Si", "C", "C", "C", "C", "C", "C", "C", "C", "C", "Si", "Si", "Si", "Si", "Si", "Si", "Si", "Si", "Si", "C", "C", "C", "C", "C", "C", "C", "C", "C", "Si", "Si", "Si", "Si", "Si", "Si", "Si", "Si", "Si", "C", "C", "C", "C", "C", "C", "C", "C", "C", "Si", "Si", "Si", "Si", "Si", "Si", "Si", "Si", "Si", "C", "C", "C", "C", "C", "C", "C", "C", "C", "Si", "Si", "Si", "Si", "Si", "Si", "Si", "Si", "Si", "C", "C", "C", "C", "C", "C", "C", "C", "C", "Si", "Si", "Si", "Si", "Si", "Si", "Si", "Si", "Si", "C", "C", "C", "C", "C", "C", "C", "C", "C", "Si", "Si", "Si", "Si", "Si", "Si", "Si", "Si", "Si", "Pt", "Pt", "Pt", "Pt", "Pt", "Pt", "Pt", "Pt", "Pt", "Pt", "Ti", "Ti", "Ti", "Ti", "Ti", "Pt", "Pt", "Pt", "Pt", "Pt", "Pt", "Pt", "Pt", "Pt", "Pt", "Pt", "Pt", "Pt", "Pt", "Pt", "Ti", "Ti", "Ti", "Ti", "Ti", "Pt", "Pt", "Pt", "Pt", "Pt", "Pt", "Pt", "Pt", "Pt", "Pt", "Pt", "Pt", "Pt", "Pt", "Pt"], "cartesian_positions_angstrom": [[-0.922, 4.947, -16.072], [-3.709, 2.287, -16.073], [-6.446, 2.205, -16.026], [-12.022, 2.204, -16.025], [-12.064, -0.45, -16.012], [-6.404, -0.45, -16.012], [-9.234, -0.257, -15.986], [-3.698, -0.406, -15.938], [-0.928, 2.257, -15.939], [-9.233, 2.32, -15.846], [-7.467, 0.684, -13.812], [-13.782, 1.22, -13.811], [-4.678, 1.217, -13.808], [-10.996, 0.685, -13.814], [-1.92, 0.735, -13.825], [-2.697, 3.399, -13.826], [-6.472, 3.332, -13.62], [-11.985, -1.993, -13.62], [-9.23, -1.47, -13.632], [-1.183, 2.494, -12.278], [-3.435, -0.17, -12.278], [-0.057, 0.336, -12.288], [-4.56, 2.998, -12.288], [-5.91, -0.183, -12.26], [-12.552, -0.182, -12.26], [-9.23, 0.402, -12.182], [-8.021, 2.465, -12.172], [-10.437, 2.465, -12.171], [-1.523, 2.659, -10.418], [-3.094, -0.006, -10.418], [-0.013, 0.008, -10.418], [-4.602, 2.672, -10.418], [-6.15, -0.01, -10.396], [-12.308, -0.011, -10.397], [-9.229, 0.001, -10.345], [-10.756, 2.651, -10.338], [-7.702, 2.651, -10.338], [-1.546, 4.438, -9.808], [-3.069, 1.774, -9.808], [-6.143, 1.772, -9.787], [-12.315, 1.771, -9.787], [-7.69, -0.894, -9.763], [-10.768, -0.893, -9.763], [-13.844, -0.891, -9.737], [-4.614, 4.436, -9.737], [-9.229, 1.765, -9.676], [-3.073, 1.773, -7.906], [-1.542, 4.437, -7.906], [-12.313, 1.773, -7.89], [-6.144, 1.773, -7.89], [-7.687, -0.887, -7.873], [-10.77, -0.888, -7.873], [-13.842, -0.891, -7.865], [-4.614, 4.436, -7.865], [-9.228, 1.774, -7.821], [-3.072, 3.546, -7.253], [-1.543, 0.882, -7.253], [-0.007, 3.553, -7.248], [-4.609, 0.89, -7.248], [-6.152, 3.546, -7.241], [-12.304, -1.781, -7.24], [-7.68, 0.885, -7.23], [-10.777, 0.885, -7.23], [-9.228, -1.768, -7.228], [-1.541, 0.884, -5.358], [-12.304, -1.779, -5.35], [-13.845, 0.888, -5.355], [-9.228, -1.771, -5.341], [-10.772, 0.887, -5.343], [-6.152, 3.549, -5.35], [-7.684, 0.887, -5.343], [-3.074, 3.548, -5.358], [-4.611, 0.888, -5.355], [-13.843, -0.89, -4.725], [-10.768, -0.888, -4.717], [-12.307, 1.775, -4.719], [-7.688, -0.888, -4.717], [-9.228, 1.776, -4.721], [-4.612, 4.438, -4.725], [-6.148, 1.775, -4.719], [-1.539, 4.438, -4.724], [-3.075, 1.774, -4.724], [-13.841, -0.888, -2.836], [-10.765, -0.888, -2.836], [-12.303, 1.776, -2.836], [-7.69, -0.888, -2.836], [-9.227, 1.776, -2.836], [-4.614, 4.44, -2.836], [-6.152, 1.776, -2.836], [-1.538, 4.44, -2.836], [-3.076, 1.776, -2.836], [-12.303, 0.0, -2.205], [-9.227, 0.0, -2.205], [-10.765, 2.664, -2.205], [-6.152, 0.0, -2.205], [-7.69, 2.664, -2.205], [-3.076, 0.0, -2.205], [-4.614, 2.664, -2.205], [0.0, 0.0, -2.205], [-1.538, 2.664, -2.205], [-12.303, 0.0, -0.312], [-9.227, 0.0, -0.312], [-10.765, 2.664, -0.312], [-6.152, 0.0, -0.312], [-7.69, 2.664, -0.312], [-3.076, 0.0, -0.312], [-4.614, 2.664, -0.312], [0.0, 0.0, -0.312], [-1.538, 2.664, -0.312], [-13.841, -0.888, 0.312], [-10.765, -0.888, 0.312], [-12.303, 1.776, 0.312], [-7.69, -0.888, 0.312], [-9.227, 1.776, 0.312], [-4.614, 4.44, 0.312], [-6.152, 1.776, 0.312], [-1.538, 4.44, 0.312], [-3.076, 1.776, 0.312], [-13.841, -0.888, 2.199], [-10.765, -0.888, 2.199], [-12.303, 1.776, 2.199], [-7.69, -0.888, 2.199], [-9.227, 1.776, 2.199], [-4.614, 4.44, 2.199], [-6.152, 1.776, 2.199], [-1.538, 4.44, 2.199], [-3.076, 1.776, 2.199], [-1.538, 0.888, 2.83], [-12.303, -1.776, 2.83], [-13.841, 0.888, 2.83], [-9.227, -1.776, 2.83], [-10.765, 0.888, 2.83], [-6.152, 3.552, 2.83], [-7.69, 0.888, 2.83], [-3.076, 3.552, 2.83], [-4.614, 0.888, 2.83], [-1.537, 0.89, 4.718], [-12.303, -1.775, 4.718], [-13.841, 0.89, 4.72], [-9.228, -1.774, 4.719], [-10.765, 0.89, 4.723], [-6.152, 3.553, 4.718], [-7.69, 0.89, 4.722], [-3.076, 3.554, 4.718], [-4.614, 0.89, 4.719], [-13.84, -0.887, 5.348], [-10.765, -0.888, 5.35], [-12.304, 1.779, 5.352], [-7.69, -0.888, 5.35], [-9.227, 1.779, 5.352], [-4.615, 4.442, 5.348], [-6.152, 1.779, 5.351], [-1.538, 4.443, 5.348], [-3.075, 1.778, 5.347], [-4.618, 4.443, 7.229], [-3.074, 1.78, 7.227], [-6.15, 1.781, 7.235], [-13.838, -0.887, 7.23], [-1.54, 4.444, 7.229], [-12.305, 1.781, 7.238], [-7.692, -0.886, 7.232], [-10.766, -0.888, 7.234], [-9.228, 1.781, 7.237], [-1.534, 2.668, 7.859], [-6.156, 0.006, 7.867], [-12.302, 0.005, 7.868], [-4.609, 2.668, 7.869], [-3.081, 0.004, 7.861], [-13.846, 2.666, 7.873], [-9.229, 0.005, 7.864], [-7.687, 2.665, 7.874], [-10.767, 2.664, 7.879], [-12.3, 0.004, 9.75], [-6.163, 0.008, 9.753], [-1.525, 2.672, 9.745], [-4.596, 2.671, 9.763], [-3.095, 0.008, 9.75], [-9.232, 0.008, 9.749], [-0.018, 5.331, 9.774], [-7.677, 2.669, 9.777], [-10.771, 2.666, 9.788], [-13.833, -0.881, 10.4], [-7.695, -0.874, 10.399], [-10.768, -0.874, 10.398], [-4.63, 4.442, 10.408], [-3.056, 1.78, 10.408], [-1.565, 4.438, 10.42], [-6.13, 1.763, 10.437], [-12.32, 1.751, 10.455], [-9.22, 1.764, 10.452], [-10.697, 1.687, 12.654], [-8.006, 1.66, 12.658], [-13.435, 1.758, 12.682], [-2.347, 4.307, 12.7], [-5.255, 1.778, 12.71], [-2.473, 1.645, 12.718], [-5.133, -0.887, 12.738], [-13.526, -0.907, 12.748], [-7.936, -0.996, 12.747], [-10.714, -0.97, 12.752], [-9.336, 0.412, 14.547], [-12.104, -2.313, 14.577], [-1.033, 3.056, 14.574], [-6.571, 3.028, 14.591], [-3.802, 0.38, 14.586], [-3.799, 3.042, 14.753], [-1.036, 0.393, 14.755], [-6.575, 0.364, 14.765], [-12.098, 0.35, 14.768], [-9.332, 3.076, 14.773], [-13.486, 1.715, 16.723], [-10.721, -0.949, 16.755], [-5.186, -0.955, 16.738], [-2.421, 1.717, 16.743], [-7.949, 1.716, 16.74], [-2.419, 4.381, 16.727], [-13.492, -0.949, 16.741], [-7.955, -0.947, 16.755], [-5.188, 1.709, 16.742], [-10.715, 1.714, 16.724], [-1.033, 3.047, 18.655], [-12.105, -2.276, 18.654], [-6.572, 3.037, 18.678], [-3.815, 0.388, 18.674], [-9.323, 0.385, 18.676], [-1.029, 0.378, 18.718], [-12.112, 0.39, 18.721], [-6.566, 0.353, 18.741], [-3.8, 3.064, 18.729], [-9.339, 3.054, 18.732], [-13.487, 1.732, 20.733], [-10.734, -0.956, 20.732], [-5.192, -0.947, 20.798], [-2.405, 1.703, 20.71], [-7.954, 1.716, 20.693], [-2.407, 4.373, 20.731], [-13.495, -0.931, 20.731], [-7.947, -0.946, 20.799], [-5.181, 1.714, 20.692], [-10.733, 1.702, 20.713]]}}, {"contact_face": "(111)", "contact_strains_percent": [-3.9, -3.9], "area_angstrom2": 24.6, "formula": "C24Pt18Si28Ti4", "electron_barrier_eV": 1.83, "hole_barrier_eV": 1.3, "interface_energy_J_per_m2": 0.67, "rough_electron_barrier_at_the_opposite_face_eV": 1.13, "k_mesh": [6, 6, 1], "largest_force_eV_per_angstrom": 0.065, "relaxation_settled": true, "thickest_mixed_layer_angstrom": 0.5, "contact_atoms": 22, "contact_atoms_over_3.6_angstrom_from_the_semiconductors": 13, "structure_from_the_learned_potential": {"lattice_angstrom": [[0.0, 5.327, 0.0], [-4.614, -2.664, 0.0], [0.901, 0.581, 35.964]], "species": ["Ti", "Pt", "Pt", "Pt", "Pt", "Pt", "Pt", "Si", "Si", "Si", "C", "C", "C", "Si", "Si", "Si", "C", "C", "C", "Si", "Si", "Si", "C", "C", "C", "Si", "Si", "Si", "C", "C", "C", "Si", "Si", "Si", "C", "C", "C", "Si", "Si", "Si", "C", "C", "C", "Si", "Si", "Si", "C", "C", "C", "Si", "Si", "Si", "C", "C", "C", "Si", "Si", "Si", "Pt", "Pt", "Pt", "Si", "Pt", "Pt", "Pt", "Ti", "Pt", "Pt", "Pt", "Ti", "Pt", "Pt", "Pt", "Ti"], "cartesian_positions_angstrom": [[-2.474, 2.124, -13.398], [-0.154, 3.445, -13.799], [-0.155, 0.802, -13.7], [-2.454, -0.536, -13.7], [-1.51, 0.548, -11.266], [-3.349, -1.585, -11.229], [-4.314, 1.068, -11.141], [-0.308, 1.938, -9.732], [-1.546, 4.101, -9.727], [-2.758, 1.947, -9.733], [-0.007, 1.772, -7.876], [-1.544, 4.437, -7.874], [-3.069, 1.778, -7.873], [-4.609, 0.89, -7.247], [-3.083, -1.776, -7.239], [-1.54, 0.882, -7.238], [-1.539, 0.884, -5.352], [-3.079, -1.775, -5.353], [-4.612, 0.889, -5.356], [-4.615, -0.888, -4.719], [-1.539, 4.438, -4.719], [-3.076, 1.776, -4.719], [-4.614, -0.888, -2.836], [-1.538, 4.44, -2.836], [-3.076, 1.776, -2.836], [-3.076, 0.0, -2.205], [0.0, 0.0, -2.205], [-1.538, 2.664, -2.205], [-3.076, 0.0, -0.312], [0.0, 0.0, -0.312], [-1.538, 2.664, -0.312], [-4.614, -0.888, 0.312], [-1.538, 4.44, 0.312], [-3.076, 1.776, 0.312], [-4.614, -0.888, 2.199], [-1.538, 4.44, 2.199], [-3.076, 1.776, 2.199], [-1.538, 0.888, 2.83], [-3.076, -1.776, 2.83], [-4.614, 0.888, 2.83], [-1.539, 0.892, 4.725], [-3.073, -1.773, 4.725], [-4.613, 0.888, 4.725], [-4.612, -0.891, 5.351], [-1.533, 4.445, 5.351], [-3.08, 1.78, 5.351], [-1.531, 4.447, 7.238], [-3.084, 1.78, 7.238], [-4.612, -0.895, 7.239], [-1.538, 2.665, 7.85], [-3.076, 0.002, 7.862], [-4.614, 2.665, 7.906], [-1.538, 2.667, 9.718], [-3.076, 0.003, 9.741], [-4.614, 2.666, 9.849], [-3.032, 1.768, 10.416], [-0.012, 1.822, 10.414], [-1.569, 4.411, 10.417], [-2.648, 1.516, 12.735], [-4.588, -0.376, 12.731], [-1.982, -1.112, 12.738], [-4.61, 2.673, 13.259], [-3.794, -1.322, 15.29], [-3.85, 1.321, 15.306], [-1.535, 0.046, 15.292], [-1.523, 2.677, 15.184], [-0.765, 4.021, 17.608], [-3.064, 2.694, 17.612], [-0.764, 1.364, 17.578], [-3.067, 0.019, 17.699], [-2.28, 1.345, 19.911], [-4.602, 0.012, 19.907], [-2.287, 3.998, 19.974], [-4.602, 2.686, 19.982]]}, "structure_relaxed_in_r2scan": {"lattice_angstrom": [[0.0, 5.327, 0.0], [-4.614, -2.664, 0.0], [1.011, 0.62, 35.945]], "species": ["Ti", "Pt", "Pt", "Pt", "Pt", "Pt", "Pt", "Si", "Si", "Si", "C", "C", "C", "Si", "Si", "Si", "C", "C", "C", "Si", "Si", "Si", "C", "C", "C", "Si", "Si", "Si", "C", "C", "C", "Si", "Si", "Si", "C", "C", "C", "Si", "Si", "Si", "C", "C", "C", "Si", "Si", "Si", "C", "C", "C", "Si", "Si", "Si", "C", "C", "C", "Si", "Si", "Si", "Pt", "Pt", "Pt", "Si", "Pt", "Pt", "Pt", "Ti", "Pt", "Pt", "Pt", "Ti", "Pt", "Pt", "Pt", "Ti"], "cartesian_positions_angstrom": [[-2.568, 2.042, -13.518], [-0.263, 3.362, -13.763], [-0.241, 0.721, -13.71], [-2.549, -0.606, -13.709], [-1.517, 0.576, -11.276], [-3.345, -1.581, -11.221], [-4.29, 1.098, -11.142], [-0.287, 1.951, -9.746], [-1.536, 4.122, -9.736], [-2.745, 1.967, -9.723], [0.004, 1.781, -7.883], [-1.53, 4.445, -7.877], [-3.053, 1.787, -7.869], [-4.6, 0.896, -7.25], [-3.068, -1.767, -7.241], [-1.526, 0.892, -7.236], [-1.531, 0.888, -5.347], [-3.074, -1.77, -5.35], [-4.607, 0.892, -5.355], [-4.61, -0.884, -4.721], [-1.533, 4.441, -4.722], [-3.071, 1.779, -4.723], [-4.614, -0.888, -2.836], [-1.538, 4.44, -2.836], [-3.076, 1.776, -2.836], [-3.076, 0.0, -2.205], [0.0, 0.0, -2.205], [-1.538, 2.664, -2.205], [-3.076, 0.0, -0.312], [0.0, 0.0, -0.312], [-1.538, 2.664, -0.312], [-4.614, -0.888, 0.312], [-1.538, 4.44, 0.312], [-3.076, 1.776, 0.312], [-4.614, -0.888, 2.199], [-1.538, 4.44, 2.199], [-3.076, 1.776, 2.199], [-1.538, 0.888, 2.83], [-3.076, -1.776, 2.83], [-4.614, 0.888, 2.83], [-1.54, 0.89, 4.722], [-3.073, -1.774, 4.722], [-4.613, 0.887, 4.722], [-4.613, -0.892, 5.35], [-1.533, 4.444, 5.35], [-3.08, 1.78, 5.351], [-1.531, 4.444, 7.236], [-3.083, 1.781, 7.236], [-4.614, -0.896, 7.236], [-1.538, 2.664, 7.852], [-3.076, 0.001, 7.852], [-4.614, 2.664, 7.907], [-1.538, 2.666, 9.722], [-3.075, 0.002, 9.726], [-4.614, 2.666, 9.858], [-3.031, 1.759, 10.416], [-0.006, 1.826, 10.414], [-1.577, 4.412, 10.416], [-2.637, 1.508, 12.741], [-4.598, -0.364, 12.739], [-1.997, -1.124, 12.744], [-4.614, 2.671, 13.192], [-3.785, -1.332, 15.258], [-3.866, 1.308, 15.273], [-1.542, 0.061, 15.257], [-1.527, 2.679, 15.239], [-0.77, 4.009, 17.587], [-3.074, 2.677, 17.592], [-0.767, 1.346, 17.566], [-3.072, 0.01, 17.607], [-2.296, 1.332, 19.892], [-4.612, -0.002, 19.877], [-2.298, 3.99, 19.923], [-4.611, 2.671, 20.04]]}}, {"contact_face": "(110)", "contact_strains_percent": [4.6, -3.9], "area_angstrom2": 65.5, "formula": "C64Pt42Si72Ti12", "electron_barrier_eV": 2.16, "hole_barrier_eV": 0.98, "interface_energy_J_per_m2": 1.28, "rough_electron_barrier_at_the_opposite_face_eV": 0.91, "k_mesh": [6, 2, 1], "largest_force_eV_per_angstrom": 0.075, "relaxation_settled": true, "thickest_mixed_layer_angstrom": 0.0, "contact_atoms": 54, "contact_atoms_over_3.6_angstrom_from_the_semiconductors": 33, "structure_from_the_learned_potential": {"lattice_angstrom": [[0.0, 5.327, 0.0], [-12.303, 0.0, 0.0], [5.621, 1.652, 35.018]], "species": ["Pt", "Pt", "Pt", "Pt", "Pt", "Pt", "Ti", "Pt", "Ti", "Ti", "Pt", "Pt", "Pt", "Pt", "Pt", "Pt", "Pt", "Pt", "Si", "Si", "Si", "Si", "Si", "Si", "Si", "Si", "C", "C", "C", "C", "C", "C", "C", "C", "Si", "Si", "Si", "Si", "Si", "Si", "Si", "Si", "C", "C", "C", "C", "C", "C", "C", "C", "Si", "Si", "Si", "Si", "Si", "Si", "Si", "Si", "C", "C", "C", "C", "C", "C", "C", "C", "Si", "Si", "Si", "Si", "Si", "Si", "Si", "Si", "C", "C", "C", "C", "C", "C", "C", "C", "Si", "Si", "Si", "Si", "Si", "Si", "Si", "Si", "C", "C", "C", "C", "C", "C", "C", "C", "Si", "Si", "Si", "Si", "Si", "Si", "Si", "Si", "C", "C", "C", "C", "C", "C", "C", "C", "Si", "Si", "Si", "Si", "Si", "Si", "Si", "Si", "C", "C", "C", "C", "C", "C", "C", "C", "Si", "Si", "Si", "Si", "Si", "Si", "Si", "Si", "C", "C", "C", "C", "C", "C", "C", "C", "Si", "Si", "Si", "Si", "Si", "Si", "Si", "Si", "Pt", "Pt", "Pt", "Pt", "Pt", "Pt", "Ti", "Ti", "Ti", "Pt", "Pt", "Pt", "Pt", "Pt", "Pt", "Pt", "Pt", "Pt", "Ti", "Ti", "Ti", "Pt", "Pt", "Pt", "Pt", "Pt", "Pt", "Pt", "Pt", "Pt", "Ti", "Ti", "Ti", "Pt", "Pt", "Pt"], "cartesian_positions_angstrom": [[-7.941, 0.046, -14.086], [-7.898, 2.737, -14.05], [-12.068, 0.035, -14.037], [-12.043, 2.727, -14.07], [-3.873, 2.721, -13.994], [-3.818, 0.033, -14.005], [-9.967, 4.077, -12.915], [-9.985, 1.392, -12.969], [-1.748, 3.976, -12.801], [-5.922, 4.112, -12.861], [-1.775, 1.448, -12.816], [-5.916, 1.274, -12.792], [-8.575, 0.048, -11.124], [0.029, 0.065, -11.203], [-7.68, 2.662, -11.201], [-4.323, 2.68, -11.127], [-3.41, 5.351, -11.133], [-11.364, 2.731, -11.12], [-6.051, 1.581, -9.844], [-1.619, 4.392, -9.837], [-10.53, 4.551, -9.871], [-9.462, 1.867, -9.867], [-4.91, 4.451, -9.636], [-2.77, 1.827, -9.641], [-7.222, 4.359, -9.627], [-0.483, 1.783, -9.618], [-6.143, 1.764, -7.924], [-10.732, 4.46, -7.963], [-9.261, 1.79, -7.96], [-1.545, 4.454, -7.91], [-7.659, 4.416, -7.828], [-4.603, 4.425, -7.803], [-3.087, 1.771, -7.802], [-0.034, 1.772, -7.818], [-7.7, 0.894, -7.294], [-12.292, 3.572, -7.288], [-9.224, 3.552, -7.276], [-4.623, 0.884, -7.219], [-10.772, 0.896, -7.276], [-3.063, 3.553, -7.217], [-6.134, 3.52, -7.195], [-1.556, 0.879, -7.185], [-12.295, 3.565, -5.38], [-1.541, 0.879, -5.318], [-9.233, 3.55, -5.377], [-10.762, 0.888, -5.376], [-6.149, 3.535, -5.325], [-7.698, 0.894, -5.384], [-3.065, 3.554, -5.335], [-4.622, 0.886, -5.335], [-10.762, 4.444, -4.73], [-12.297, 1.78, -4.73], [-7.695, 4.439, -4.731], [-9.23, 1.778, -4.731], [-4.612, 4.435, -4.711], [-6.16, 1.766, -4.712], [-1.529, 4.436, -4.71], [-3.08, 1.774, -4.709], [-10.765, 4.44, -2.836], [-12.303, 1.776, -2.836], [-7.69, 4.44, -2.836], [-9.227, 1.776, -2.836], [-4.614, 4.44, -2.836], [-6.152, 1.776, -2.836], [-1.538, 4.44, -2.836], [-3.076, 1.776, -2.836], [-9.227, 5.327, -2.205], [-10.765, 2.664, -2.205], [-6.152, 5.327, -2.205], [-7.69, 2.664, -2.205], [-3.076, 5.327, -2.205], [-4.614, 2.664, -2.205], [0.0, 0.0, -2.205], [-1.538, 2.664, -2.205], [-9.227, 5.327, -0.312], [-10.765, 2.664, -0.312], [-6.152, 5.327, -0.312], [-7.69, 2.664, -0.312], [-3.076, 5.327, -0.312], [-4.614, 2.664, -0.312], [0.0, 0.0, -0.312], [-1.538, 2.664, -0.312], [-10.765, 4.44, 0.312], [-12.303, 1.776, 0.312], [-7.69, 4.44, 0.312], [-9.227, 1.776, 0.312], [-4.614, 4.44, 0.312], [-6.152, 1.776, 0.312], [-1.538, 4.44, 0.312], [-3.076, 1.776, 0.312], [-10.765, 4.44, 2.199], [-12.303, 1.776, 2.199], [-7.69, 4.44, 2.199], [-9.227, 1.776, 2.199], [-4.614, 4.44, 2.199], [-6.152, 1.776, 2.199], [-1.538, 4.44, 2.199], [-3.076, 1.776, 2.199], [-12.303, 3.552, 2.83], [-1.538, 0.888, 2.83], [-9.227, 3.552, 2.83], [-10.765, 0.888, 2.83], [-6.152, 3.552, 2.83], [-7.69, 0.888, 2.83], [-3.076, 3.552, 2.83], [-4.614, 0.888, 2.83], [-12.305, 3.554, 4.729], [-1.542, 0.884, 4.727], [-9.229, 3.553, 4.722], [-10.764, 0.891, 4.718], [-6.151, 3.556, 4.72], [-7.684, 0.888, 4.722], [-3.072, 3.548, 4.729], [-4.611, 0.89, 4.729], [-10.766, 4.448, 5.35], [-12.307, 1.772, 5.344], [-7.692, 4.439, 5.346], [-9.222, 1.774, 5.342], [-4.609, 4.437, 5.348], [-6.149, 1.785, 5.351], [-1.539, 4.439, 5.366], [-3.075, 1.774, 5.366], [-12.303, 1.767, 7.224], [-9.222, 1.77, 7.223], [-4.612, 4.435, 7.232], [-7.694, 4.438, 7.23], [-10.765, 4.456, 7.237], [-6.152, 1.793, 7.238], [-3.071, 1.776, 7.264], [-1.542, 4.439, 7.264], [-10.765, 2.667, 7.817], [-6.151, 0.008, 7.826], [-7.704, 2.666, 7.881], [-1.517, 2.656, 7.891], [-9.216, 5.33, 7.886], [-4.609, 2.668, 7.896], [-3.092, 5.323, 7.899], [-0.004, 5.33, 7.898], [-10.76, 2.672, 9.656], [-6.158, 0.022, 9.675], [-1.482, 2.64, 9.786], [-7.729, 2.658, 9.792], [-3.127, 5.314, 9.806], [-9.196, 5.319, 9.804], [-4.606, 2.662, 9.814], [-0.008, 5.314, 9.819], [-10.745, 4.404, 10.395], [-6.175, 1.77, 10.405], [-7.613, 4.433, 10.422], [-9.309, 1.775, 10.427], [-12.193, 1.762, 10.446], [-4.719, 4.434, 10.452], [-1.576, 4.411, 10.446], [-3.034, 1.776, 10.45], [-10.566, 1.64, 12.522], [-6.381, 4.435, 12.524], [-2.216, 4.379, 12.689], [-2.419, 1.708, 12.7], [-10.566, 4.327, 12.703], [-6.378, 1.737, 12.71], [-8.456, 3.038, 13.729], [-0.29, 3.071, 13.764], [-4.363, 3.003, 13.755], [-8.479, 0.372, 13.983], [-0.265, 0.442, 14.059], [-4.364, 0.293, 14.075], [-10.492, 1.729, 15.369], [-6.464, 4.339, 15.362], [-10.521, 4.387, 15.441], [-6.428, 1.679, 15.436], [-2.296, 4.365, 15.448], [-2.325, 1.702, 15.444], [-8.482, 0.366, 16.646], [-0.256, 0.376, 16.672], [-4.373, 0.367, 16.681], [-8.477, 3.032, 16.766], [-0.249, 3.035, 16.778], [-4.382, 3.04, 16.742], [-6.434, 1.717, 18.19], [-10.52, 1.7, 18.178], [-2.309, 1.698, 18.171], [-6.438, 4.376, 18.15], [-10.505, 4.357, 18.212], [-2.311, 4.352, 18.195], [-8.482, 3.048, 19.507], [-0.236, 3.019, 19.516], [-4.385, 3.03, 19.436], [-8.48, 0.385, 19.566], [-0.251, 0.362, 19.546], [-4.373, 0.368, 19.5]]}, "structure_relaxed_in_r2scan": {"lattice_angstrom": [[0.0, 5.327, 0.0], [-12.303, 0.0, 0.0], [5.567, 1.612, 34.971]], "species": ["Pt", "Pt", "Pt", "Pt", "Pt", "Pt", "Ti", "Pt", "Ti", "Ti", "Pt", "Pt", "Pt", "Pt", "Pt", "Pt", "Pt", "Pt", "Si", "Si", "Si", "Si", "Si", "Si", "Si", "Si", "C", "C", "C", "C", "C", "C", "C", "C", "Si", "Si", "Si", "Si", "Si", "Si", "Si", "Si", "C", "C", "C", "C", "C", "C", "C", "C", "Si", "Si", "Si", "Si", "Si", "Si", "Si", "Si", "C", "C", "C", "C", "C", "C", "C", "C", "Si", "Si", "Si", "Si", "Si", "Si", "Si", "Si", "C", "C", "C", "C", "C", "C", "C", "C", "Si", "Si", "Si", "Si", "Si", "Si", "Si", "Si", "C", "C", "C", "C", "C", "C", "C", "C", "Si", "Si", "Si", "Si", "Si", "Si", "Si", "Si", "C", "C", "C", "C", "C", "C", "C", "C", "Si", "Si", "Si", "Si", "Si", "Si", "Si", "Si", "C", "C", "C", "C", "C", "C", "C", "C", "Si", "Si", "Si", "Si", "Si", "Si", "Si", "Si", "C", "C", "C", "C", "C", "C", "C", "C", "Si", "Si", "Si", "Si", "Si", "Si", "Si", "Si", "Pt", "Pt", "Pt", "Pt", "Pt", "Pt", "Ti", "Ti", "Ti", "Pt", "Pt", "Pt", "Pt", "Pt", "Pt", "Pt", "Pt", "Pt", "Ti", "Ti", "Ti", "Pt", "Pt", "Pt", "Pt", "Pt", "Pt", "Pt", "Pt", "Pt", "Ti", "Ti", "Ti", "Pt", "Pt", "Pt"], "cartesian_positions_angstrom": [[-7.904, 0.057, -14.074], [-7.854, 2.732, -14.057], [-12.047, 0.066, -14.038], [-12.025, 2.754, -14.037], [-3.841, 2.732, -13.987], [-3.803, 0.058, -14.006], [-9.932, 4.092, -12.905], [-9.957, 1.415, -12.954], [-1.736, 4.033, -12.764], [-5.89, 4.093, -12.854], [-1.752, 1.45, -12.78], [-5.89, 1.303, -12.717], [-8.592, 0.085, -11.064], [0.144, 0.085, -11.254], [-7.778, 2.703, -11.263], [-4.16, 2.728, -11.17], [-3.516, 5.394, -11.171], [-11.411, 2.75, -11.142], [-6.034, 1.822, -9.915], [-1.621, 4.846, -9.798], [-10.509, 4.513, -9.854], [-9.5, 1.913, -9.85], [-4.924, 4.388, -9.644], [-2.733, 1.787, -9.619], [-7.243, 4.318, -9.63], [-0.465, 1.761, -9.609], [-6.139, 1.768, -7.954], [-10.729, 4.458, -7.951], [-9.273, 1.794, -7.95], [-1.548, 4.46, -7.911], [-7.656, 4.406, -7.824], [-4.604, 4.427, -7.812], [-3.079, 1.77, -7.791], [-0.028, 1.769, -7.806], [-7.7, 0.892, -7.315], [-12.294, 3.571, -7.292], [-9.222, 3.554, -7.26], [-4.622, 0.887, -7.235], [-10.773, 0.893, -7.26], [-3.066, 3.554, -7.225], [-6.132, 3.523, -7.189], [-1.55, 0.886, -7.161], [-12.299, 3.566, -5.379], [-1.541, 0.882, -5.303], [-9.231, 3.552, -5.365], [-10.761, 0.888, -5.364], [-6.144, 3.536, -5.321], [-7.694, 0.896, -5.393], [-3.067, 3.558, -5.339], [-4.624, 0.89, -5.346], [-10.765, 4.444, -4.726], [-12.297, 1.783, -4.725], [-7.691, 4.443, -4.732], [-9.227, 1.777, -4.73], [-4.61, 4.442, -4.712], [-6.159, 1.766, -4.714], [-1.532, 4.437, -4.708], [-3.082, 1.778, -4.71], [-10.765, 4.44, -2.836], [-12.303, 1.776, -2.836], [-7.69, 4.44, -2.836], [-9.227, 1.776, -2.836], [-4.614, 4.44, -2.836], [-6.152, 1.776, -2.836], [-1.538, 4.44, -2.836], [-3.076, 1.776, -2.836], [-9.227, 5.327, -2.205], [-10.765, 2.664, -2.205], [-6.152, 5.327, -2.205], [-7.69, 2.664, -2.205], [-3.076, 5.327, -2.205], [-4.614, 2.664, -2.205], [0.0, 0.0, -2.205], [-1.538, 2.664, -2.205], [-9.227, 5.327, -0.312], [-10.765, 2.664, -0.312], [-6.152, 5.327, -0.312], [-7.69, 2.664, -0.312], [-3.076, 5.327, -0.312], [-4.614, 2.664, -0.312], [0.0, 0.0, -0.312], [-1.538, 2.664, -0.312], [-10.765, 4.44, 0.312], [-12.303, 1.776, 0.312], [-7.69, 4.44, 0.312], [-9.227, 1.776, 0.312], [-4.614, 4.44, 0.312], [-6.152, 1.776, 0.312], [-1.538, 4.44, 0.312], [-3.076, 1.776, 0.312], [-10.765, 4.44, 2.199], [-12.303, 1.776, 2.199], [-7.69, 4.44, 2.199], [-9.227, 1.776, 2.199], [-4.614, 4.44, 2.199], [-6.152, 1.776, 2.199], [-1.538, 4.44, 2.199], [-3.076, 1.776, 2.199], [-12.303, 3.552, 2.83], [-1.538, 0.888, 2.83], [-9.227, 3.552, 2.83], [-10.765, 0.888, 2.83], [-6.152, 3.552, 2.83], [-7.69, 0.888, 2.83], [-3.076, 3.552, 2.83], [-4.614, 0.888, 2.83], [-12.302, 3.553, 4.723], [-1.541, 0.884, 4.719], [-9.229, 3.551, 4.718], [-10.765, 0.892, 4.71], [-6.152, 3.554, 4.715], [-7.684, 0.887, 4.716], [-3.073, 3.549, 4.721], [-4.611, 0.89, 4.725], [-10.764, 4.45, 5.347], [-12.306, 1.771, 5.341], [-7.692, 4.438, 5.347], [-9.222, 1.772, 5.341], [-4.61, 4.436, 5.347], [-6.15, 1.784, 5.352], [-1.538, 4.439, 5.361], [-3.073, 1.776, 5.361], [-12.303, 1.765, 7.214], [-9.224, 1.769, 7.216], [-4.614, 4.434, 7.225], [-7.691, 4.433, 7.228], [-10.762, 4.454, 7.228], [-6.151, 1.79, 7.237], [-3.072, 1.774, 7.254], [-1.541, 4.438, 7.253], [-10.766, 2.666, 7.811], [-6.15, 0.006, 7.834], [-7.706, 2.661, 7.881], [-1.515, 2.654, 7.878], [-9.214, 5.328, 7.88], [-4.608, 2.667, 7.895], [-3.093, 5.321, 7.887], [-0.002, 5.328, 7.889], [-10.763, 2.673, 9.651], [-6.152, 0.016, 9.69], [-1.482, 2.64, 9.773], [-7.731, 2.653, 9.79], [-3.121, 5.312, 9.788], [-9.203, 5.315, 9.798], [-4.608, 2.655, 9.809], [-0.005, 5.311, 9.809], [-10.75, 4.4, 10.392], [-6.177, 1.765, 10.402], [-7.624, 4.426, 10.414], [-9.314, 1.771, 10.414], [-12.2, 1.764, 10.432], [-4.696, 4.425, 10.447], [-1.576, 4.41, 10.421], [-3.032, 1.768, 10.424], [-10.587, 1.596, 12.512], [-6.437, 4.401, 12.533], [-2.234, 4.347, 12.661], [-2.449, 1.685, 12.686], [-10.581, 4.28, 12.707], [-6.394, 1.71, 12.713], [-8.467, 3.002, 13.664], [-0.318, 3.02, 13.668], [-4.396, 2.984, 13.72], [-8.507, 0.346, 13.99], [-0.287, 0.393, 14.033], [-4.395, 0.274, 14.053], [-10.524, 1.708, 15.348], [-6.488, 4.323, 15.366], [-10.549, 4.361, 15.441], [-6.456, 1.663, 15.44], [-2.31, 4.336, 15.423], [-2.347, 1.676, 15.426], [-8.512, 0.347, 16.605], [-0.276, 0.354, 16.622], [-4.391, 0.34, 16.619], [-8.505, 3.01, 16.768], [-0.274, 3.003, 16.777], [-4.405, 3.019, 16.728], [-6.46, 1.687, 18.175], [-10.535, 1.678, 18.156], [-2.33, 1.682, 18.147], [-6.465, 4.342, 18.146], [-10.532, 4.333, 18.197], [-2.339, 4.335, 18.158], [-8.499, 3.02, 19.462], [-0.272, 3.004, 19.456], [-4.398, 3.006, 19.383], [-8.515, 0.357, 19.582], [-0.276, 0.34, 19.541], [-4.397, 0.343, 19.502]]}}], "notes_on_the_results": {"notes": ["the search could add or remove atoms at the chemical potentials given, as if from a reservoir, and the interface energy includes what that gained; had the two crystals been their only source, with pure elements left over, the same cells would give 2.15 J/m², or less if those elements reacted in turn"]}, "run_times": ["structure search with the learned potential PET-MAD, 3 runs (74 to 240 atoms): 600 to 1,488 s each on 16 vCPUs (AMD EPYC).", "r²SCAN relaxation in our DFT code, 3 runs (74 to 240 atoms): 90 to 580 s each on 16 vCPUs (AMD EPYC, Intel Xeon).", "r²SCAN single point in our DFT code (240 atoms): 1,316 s on 16 vCPUs (AMD EPYC).", "r²SCAN single point in our DFT code, 2 runs (74 to 190 atoms): 92 to 146 s each on 16 vCPUs (AMD EPYC)."]}